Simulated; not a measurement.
{"formula": "Bi2Si3O9", "space_group": "P6_3/m", "property": "pair of antisites", "of": {"defect": "Bi and Si on each other's sites", "charge": 0}, "method": {"name": "r²SCAN supercell, relaxed in a fixed cell", "program": "dft", "known_error": "It wasn't checked against measurement; in seven tests a larger cell changed it by up to 0.34 eV, and may change it by more where the two atoms aren't neighbours or leave their sites."}, "notes": ["Two nearby atoms of unlike elements, from among Bi and Si, were exchanged in a supercell of 84 atoms that repeats every 11.7 Å, and all atoms were relaxed in the fixed cell.", "Only the neutral defect was calculated, though in a crystal with a gap a charged one may cost less.", "The values leave out spin–orbit coupling.", "The remaining notes are on the crystal's structure and ground state.", "With spin–orbit coupling a gap in r²SCAN is usually too narrow, so it needn't be nearer the real one than the gap without."], "values": {"energy_to_exchange_two_nearby_atoms_eV": 2.7}, "structure": {"cell": {"a": 6.844, "c": 9.51}, "sites": [["Bi", "4f", "1/3", "2/3", 0.0252], ["Si", "6h", 0.2793, 0.0653, 0.25], ["O", "6h", 0.0565, 0.8102, 0.25], ["O", "12i", 0.0787, 0.6632, 0.6086]], "relaxed_in": "r²SCAN", "starting_structure": "a calculated one from the Materials Project"}, "ground_state": {"method": "r²SCAN", "program": "dft", "energy_above_hull_meV_per_atom": 3, "magnetic_order": "none"}, "notes_on_the_results": {"notes": ["The cheapest pair is Bi–Si (3.63 Å), whose exchange takes 2.70 eV.", "The mean distance to the atoms that were nearest to each site goes from 2.15 to 1.66 Å with Si on Bi's site (3 O) and from 1.63 to 2.16 Å with Bi on Si's site (4 O, which end at 2.05 to 2.29 Å). The distances that shorten by 0.4 Å or more, to under 3.6 Å, are 1 O–Si from 2.70 to 1.57 Å, 3 O–Si from 2.15 to 1.66 Å, 1 Bi–O from 2.70 to 2.19 Å, 1 Bi–Si from 3.63 to 3.18 Å, 1 Bi–O from 3.31 to 2.90 Å, 3 Si–Si from 3.52 to 3.05 Å and 11 more, which may include new bonds. Besides, 1 Si, 1 Bi and 1 O move by 0.6 to 2.2 Å.", "The crystal's gap in r²SCAN is 4.30 eV, and the swap leaves 2.0 empty states in it, about 3.8 eV above the valence band. Its filled levels lie up to about 0.1 eV above the valence band.", "A learned potential (PET-OMat) gave DFT its first guesses, and found no other low minimum by pushing the atoms around this pair, leaving aside any in which it goes back. Also relaxed: Bi–Si (3.52 Å), 0.77 eV higher.", "The remaining notes are on the crystal's structure and ground state.", "Without spin–orbit coupling, a wide gap in r²SCAN of an oxide of Bi is typically within about 10% of the measured edge of absorption."]}, "run_times": {"this_property": ["The learned potential PET-OMat, relaxations of a supercell with an antisite pair (84 atoms, 2 defect positions): 2.5 min on 16 vCPUs (AMD EPYC).", "r²SCAN relaxation in a fixed cell, 4 runs (84 atoms, 9 k-points): from 46 s (7 steps) to 61 s (12 steps) on 16 vCPUs (AMD EPYC), summing to 3.5 min.", "r²SCAN single point, 7 runs (84 atoms): from 37 s to 72 s (both of those: 9 k-points, spin-polarised) on 16 vCPUs (AMD EPYC), summing to 5.8 min.", "r²SCAN single point, 2 runs (28 atoms): 9 s (3×3×3 k-mesh) and 10 s (48 k-points) on 4 vCPUs (AMD EPYC).", "Together these used 3.2 vCPU-hours.", "Its runs, timed or not, include those on the perfect crystal."]}}